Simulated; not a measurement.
{"formula": "BiScO3", "space_group": "Pnma", "property": "spin–orbit splittings at the band edges", "method": {"name": "r²SCAN with spin–orbit coupling", "program": "dft", "known_error": "In our tests on 11 semiconductors with no atom heavier than tellurium, r²SCAN's split-off energies were typically 5% under the measured ones (in Carrier and Wei, arXiv:cond-mat/0403409), while its gaps are usually too narrow, and its spin splittings have had only one test against measurement (Sakano et al., arXiv:1205.3005)."}, "notes": ["The bands, and so the gap, were made self-consistent with spin–orbit coupling, with no atom moved.", "The crystal has an inversion, which with time reversal keeps every level twofold, so no band's spins are split.", "Coordinates of k are in the reciprocal axes of the conventional cell.", "The remaining notes are on the crystal's structure and ground state.", "A crystal with this formula and space group has been made, but this one began from another, predicted structure, and needn't have the same arrangement of atoms.", "A real form can lie above another if it is made at high pressure or temperature. DFT can also misrank two forms, as r²SCAN puts rutile above anatase, and hcp Co above bcc.", "With spin–orbit coupling a gap in r²SCAN is usually too narrow, so it needn't be nearer the real one than the gap without."], "values": {"r²SCAN_gap_without_the_coupling_eV": 3.38, "r²SCAN_gap_with_the_coupling_eV": 2.9, "valence_top_at": "near k = (0.33, 0, 0.17)", "conduction_bottom_at": "Γ", "valence_spin_splitting_meV": 0, "valence_spin_splitting_coefficient_α_eV_Å": 0, "conduction_spin_splitting_meV": 0, "conduction_spin_splitting_coefficient_α_eV_Å": 0}, "structure": {"cell": {"a": 5.866, "b": 8.035, "c": 5.549}, "sites": [["Bi", "4c", 0.0402, 0.25, 0.4898], ["Sc", "4a", 0, 0, 0], ["O", "4c", 0.4644, 0.25, 0.6166], ["O", "8d", 0.1907, 0.555, 0.6822]], "relaxed_in": "r²SCAN", "starting_structure": "a calculated one from the Alexandria database"}, "ground_state": {"method": "r²SCAN", "program": "dft", "energy_above_hull_meV_per_atom": 36, "magnetic_order": "none"}, "notes_on_the_results": {"notes": ["Without the coupling, neither edge is a threefold level that lies clear of the other bands, so no split-off energy is given.", "The remaining notes are on the crystal's structure and ground state.", "Another structure of this formula, one from the Materials Project in space group C2/c, lies 11 meV per atom below the crystal.", "Without spin–orbit coupling, a wide gap in r²SCAN of an oxide of Bi is typically within about 10% of the measured edge of absorption."]}, "run_times": {"this_property": ["r²SCAN+SOC single point with band energies (20 atoms, 36 k-points, with a search for the band edges over many further k-points): 21 s on 16 vCPUs (AMD EPYC)."]}}